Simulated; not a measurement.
{"formula": "BiInSe3", "space_group": "Cmc2_1", "property": "spontaneous polarisation and its reversal", "method": {"name": "r²SCAN+rVV10, by the Berry phase along a path from a relaxed non-polar structure, at 0 K", "program": "The DFT code, with our own scripts for that structure, the path, the branch and the barrier", "known_error": "The error of these figures isn't known, since our tests against measurement counted no such run."}, "notes": ["Of five far references that were found, DFT was given only the two that a learned potential, PET-OMat, chose after relaxing each itself. No value here is the potential's.", "References were sought only in the crystal's primitive cell. An antipolar order that needs a larger cell wasn't tried, and could lie far lower, even below the crystal.", "The search can miss a real ferroelectric, as in our tests it did NaNO₂, which reverses by turning its groups.", "Where a cation has a lone pair, as Pb, Bi and Sn can, r²SCAN can greatly overstate the polar distortion, as it did in PbTiO₃ and Sn₂P₂S₆.", "Spin–orbit coupling, which the path leaves out, may narrow the gap along it, and if it closes the gap the polarisation doesn't hold.", "The remaining notes are on the crystal's structure and ground state.", "Without spin–orbit coupling, the gap in r²SCAN+rVV10 of a compound of Pb, Bi or Po can be far wider than the real one, as it is in PbTe and Bi₂Te₃.", "With spin–orbit coupling a gap in r²SCAN+rVV10 is usually too narrow, so it needn't be nearer the real one than the gap without."], "caution": "Some of these results are doubtful; see the notes after them.", "values": {"spontaneous_polarisation_μC_per_cm2": null, "switching_barrier_upper_bound_meV_per_atom": null, "polar_well_depth_upper_bound_meV_per_atom": null, "ideal_switching_field_upper_bound_MV_per_cm": null}, "structure": {"cell": {"a": 3.973, "b": 20.005, "c": 7.055}, "sites": [["Bi", "4a", 0, 0.1527, 0], ["In", "4a", 0, 0.3497, 0.0138], ["Se", "4a", 0, 0.0824, 0.3436], ["Se", "4a", 0, 0.2397, 0.6437], ["Se", "4a", 0, 0.4256, 0.3335]], "relaxed_in": "r²SCAN+rVV10", "starting_structure": "a calculated one from the Alexandria database"}, "ground_state": {"method": "r²SCAN+rVV10", "program": "dft", "energy_above_hull_meV_per_atom": 24, "magnetic_order": "none"}, "notes_on_the_results": {"notes": ["This run failed a check, so its figures are only in these notes, as calculated, and aren't given as values. The route that was found is so long and so high that it says little of the crystal's own polarisation.", "The polarisation came out as 48.3 μC/cm², along −c. The polarisation is the change from the reference, a non-polar structure halfway to the reversed crystal, on the one branch that the Berry phase follows over 11 points of a path from there to the crystal, which are interpolated and not relaxed. It is the charge that this route carries, and one that moves other atoms, or turns whole molecules, can give another size or the opposite sign.", "Relaxed with its symmetry held, the reference has space group C2/c, and came out 207 meV per atom above the crystal.", "With its own axes and origin, it has a = 4.156 Å, b = 21.022 Å, c = 7.161 Å and beta = 97.3°, with Bi at 4e (0, 0.1584, 0.25), In at 4e (0, 0.3525, 0.25), Se at 4e (0, 0.7741, 0.25) and Se at 8f (0.2095, 0.4273, 0.5226).", "From the reference to the crystal, the crystal's sites move along the polarisation by Bi +0.75, In +0.66, Se1 −0.07, Se2 −0.26 and Se3 +0.32 Å, measured from the mean of the Se atoms. The largest shift in any direction is 1.01 Å, of Bi.", "Barrier to reversal: 207 meV per atom, since the reference is the top of the path. Another route could be easier.", "Ideal switching field: 35.5 MV/cm, from the path's steepest slope of the energy against the polarisation, with the whole crystal turning over at once. Real crystals switch at far lower fields, by moving the walls between domains, if they don't break down first.", "The path has a gap at every point that was calculated, and the reference's is 0.71 eV.", "Another reference, in space group C2/m, lies 7.0 meV per atom above the crystal, so the polar well is at most that deep. It gives no polarisation, since it has no gap, or one under 0.15 eV, in r²SCAN+rVV10 (whose gaps are usually too narrow).", "The search found only far references, which take a large shear, or a shift of over 1.2 Å for some atom or 0.56 Å as a root mean square. A real crystal may well not switch by so long a route.", "The remaining notes are on the crystal's structure and ground state.", "Another structure of this formula, one built by analogy in space group P2_1/m, lies 22 meV per atom below the crystal."]}, "run_times": {"this_property": ["The learned potential PET-OMat, screening of polarisation-switching paths (10 atoms, 5 paths): 21 s on 4 vCPUs (Intel Xeon).", "r²SCAN+rVV10 relaxation, 6 runs (10 atoms): from 11 s (135 k-points, 2 steps) to 21 s (144 k-points, 6 steps) on 16 vCPUs (AMD EPYC), summing to 93 s.", "r²SCAN+rVV10 single point with band energies, 7 runs (10 atoms): from 8 s (160 k-points, bands at 15 k-points) to 18 s (108 k-points, bands at 34 k-points) on 16 vCPUs, summing to 83 s.", "r²SCAN+rVV10 single point with Berry-phase polarisation, 10 runs (10 atoms, 196 k-points): 11 to 17 s each on 16 vCPUs (AMD EPYC), summing to 2.3 min.", "r²SCAN+rVV10 single point with Berry-phase polarisation (10 atoms, 196 k-points): 35 s on 4 vCPUs (Intel Xeon).", "Together these used 87 vCPU-minutes."]}}